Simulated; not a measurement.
{"formula": "CsCuTeBr6", "space_group": "C2", "property": "refractive index and optical absorption", "method": {"name": "r²SCAN+rVV10 by independent particles, moved to HSE06's gap, without excitons, local fields, phonons or spin–orbit coupling", "program": "dft", "known_error": "In our tests on 54 crystals with direct gaps over 1.2 eV, it missed the refractive index measured below the gap by 3% on average, while Abbe numbers were about a quarter too high, and absorption near the edge was often only half the measured."}, "notes": ["If p, d or f levels of Te form a band edge, spin–orbit coupling mixes them, which can brighten a weak or forbidden transition, though not one that parity forbids, and can shrink the spread between polarisations.", "The onsets share the error of HSE06's gap. In our tests on 80 compounds of Cu or Ag, HSE06 missed the measured gap by 0.35 eV on average, and was usually too narrow.", "Coordinates of k are in the reciprocal axes of the conventional cell.", "The remaining notes are on the crystal's structure and ground state.", "r²SCAN binds monovalent Cu in halides too weakly against divalent Cu and the metal, by 0.3 to 0.5 eV for each Cu atom in our tests against measurement. So it makes the real CuCl, CuBr and CuI unstable, and halides with less Cu too stable.", "r²SCAN+rVV10 puts Cu's and Ag's filled d levels too high, so such a compound's gap is typically 1 to 2 eV too narrow, and can close.", "With spin–orbit coupling a gap in r²SCAN+rVV10 is usually too narrow, so it needn't be nearer the real one than the gap without."], "caution": "Some of these results are doubtful; see the notes after them.", "structure": {"cell": {"a": 6.834, "b": 13.109, "c": 7.325, "beta": 97.61}, "sites": [["Cs", "2a", 0, 0, 0], ["Cu", "2b", 0, 0.4148, 0.5], ["Te", "2b", 0, 0.7052, 0.5], ["Br", "4c", 0.1692, 0.5409, 0.3306], ["Br", "4c", 0.245, 0.823, 0.3183], ["Br", "4c", 0.2365, 0.2295, 0.1956]], "relaxed_in": "r²SCAN+rVV10", "starting_structure": "a calculated one from the Alexandria database"}, "values": {"refractive_index_at_long_wavelengths": 2.21, "electronic_permittivity": 4.89, "refractive_index_at_589_nm": 2.61, "refractive_index_at_589_nm_by_polarisation": {"nearly perpendicular to the ab plane": 2.27, "at 8° from a": 2.7, "along b": 2.82}, "birefringence_at_long_wavelengths": 0.149, "birefringence_at_589_nm": 0.552, "abbe_number": null, "onset_of_direct_absorption_at_1_per_μm_eV": 2.26, "onset_above_band_gap_eV": 0.05, "onset_of_direct_absorption_at_10_per_μm_eV": 2.33, "direct_absorption_at_589_nm_per_μm": 0, "efficiency_of_an_ideal_solar_cell_0.5_μm_thick_by_direct_absorption_percent": 16.8}, "ground_state": {"method": "r²SCAN+rVV10", "program": "dft", "energy_above_hull_meV_per_atom": 94, "magnetic_order": "none"}, "notes_on_the_results": {"notes": ["Every transition is moved up by 0.97 eV, which makes the least direct gap 2.26 eV, as in HSE06. The band gap in HSE06 is 2.21 eV, and without phonons nothing is absorbed between the two.", "The transition across r²SCAN+rVV10's least direct gap, at a point near k = (0.26, 1, 0.23), is weak: its Kane energy 2|p|²/m is 0.04 eV, as a mean over polarisations. The first transition at that point whose mean Kane energy is 1 eV or more lies 2.04 eV higher. But absorption is strong just above that gap, so the transition across the least direct gap doesn't describe the edge.", "Some polarisation reaches 1 per μm at 2.26 eV, and at 2.34 eV all of them do, a spread of 0.08 eV. The first polarisation lies along b and the last at 21° from c, 90° apart.", "Up to 9 eV, the mean ε₂, smoothed by 0.1 eV, has peaks of 5.9 at 2.9 eV, 5.6 at 4.4 eV and 5.7 at 5.0 eV.", "The mean index rises by 0.6024 from 656 to 486 nm, for an Abbe number of 2.7, which doesn't count, since the crystal absorbs at or near those wavelengths.", "Sunlight (AM1.5G) offers 10.4 mA/cm² above the band gap of 2.21 eV, of which a film 500 nm thick on a mirror, with no reflection at its front, absorbs 9.5. With only the radiative loss of a perfect absorber with that gap, a film's efficiency would be 16.8%.", "Spin–orbit coupling, which is left out, narrows the least direct gap by 0.26 eV, and may move the onsets by as much. The absorption at 589 nm could then be much stronger."]}, "run_times": {"this_property": ["HSE06 single point with band energies (9 atoms, 45 k-points, bands at 12 k-points): 60 s on 16 vCPUs (Intel Xeon).", "r²SCAN+rVV10 single point with independent-particle optics (9 atoms, 60 k-points, 30-point k-mesh for the optics, 99 bands, k·p interpolation between the k-points): 68 s on 4 vCPUs (Intel Xeon).", "r²SCAN+rVV10 single point with independent-particle optics (9 atoms, 60 k-points, 1 k-point for the optics, 16 empty bands): 57 s on 4 vCPUs (AMD EPYC).", "Together these used 24 vCPU-minutes."]}}